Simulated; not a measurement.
{"formula": "C20H14ClNO2", "space_group": "P-1", "property": "spin–orbit splittings at the band edges", "method": {"name": "r²SCAN with spin–orbit coupling", "program": "dft", "known_error": "In our tests on 11 semiconductors with no atom heavier than tellurium, r²SCAN's split-off energies were typically 5% under the measured ones (in Carrier and Wei, arXiv:cond-mat/0403409), while its gaps are usually too narrow, and its spin splittings have had only one test against measurement (Sakano et al., arXiv:1205.3005)."}, "notes": ["The bands, and so the gap, were made self-consistent with spin–orbit coupling, with no atom moved.", "The crystal has an inversion, which with time reversal keeps every level twofold, so no band's spins are split.", "Coordinates of k are in the reciprocal axes of the conventional cell.", "The remaining notes are on the crystal's structure and ground state.", "In a crystal of molecules, the gap in r²SCAN+rVV10 was typically 35 to 45% narrower than by G₀W₀ in our tests."], "values": {"r²SCAN_gap_without_the_coupling_eV": 2.35, "r²SCAN_gap_with_the_coupling_eV": 2.35, "valence_top_at": "zone-boundary point k = (0.5, 0.5, 0)", "conduction_bottom_at": "zone-boundary point k = (0.5, 0.5, 0)", "valence_spin_splitting_meV": 0, "valence_spin_splitting_coefficient_α_eV_Å": 0, "conduction_spin_splitting_meV": 0, "conduction_spin_splitting_coefficient_α_eV_Å": 0}, "structure": {"cell": {"a": 7.216, "b": 10.661, "c": 10.425, "alpha": 74.58, "beta": 92.82, "gamma": 83.12}, "sites": [["C", "2i", 0.0252, 0.1196, 0.3376], ["C", "2i", 0.1133, -0.0077, 0.3524], ["C", "2i", 0.132, 0.221, 0.3283], ["C", "2i", 0.1618, 0.331, 0.9764], ["C", "2i", 0.1848, 0.4146, 0.8539], ["C", "2i", 0.1815, 0.1955, 0.9922], ["C", "2i", 0.223, 0.6341, 0.35], ["C", "2i", 0.2222, 0.3656, 0.7439], ["C", "2i", 0.236, 0.7099, 0.2212], ["C", "2i", 0.2201, 0.144, 0.8862], ["C", "2i", 0.2415, 0.4548, 0.6169], ["C", "2i", 0.2374, 0.2282, 0.7609], ["C", "2i", 0.2826, 0.4984, 0.3869], ["C", "2i", 0.3077, 0.9665, 0.3571], ["C", "2i", 0.3079, 0.6504, 0.1273], ["C", "2i", 0.3276, 0.1954, 0.3343], ["C", "2i", 0.3587, 0.4414, 0.291], ["C", "2i", 0.3714, 0.5169, 0.1617], ["C", "2i", 0.4147, 0.0675, 0.3479], ["C", "2i", 0.4461, 0.2998, 0.3274], ["H", "2i", 0.0277, 0.9139, 0.3611], ["H", "2i", 0.0644, 0.3202, 0.3174], ["H", "2i", 0.1258, 0.8604, 0.6649], ["H", "2i", 0.1294, 0.3697, 0.06], ["H", "2i", 0.162, 0.6808, 0.4216], ["H", "2i", 0.1749, 0.5199, 0.8403], ["H", "2i", 0.1656, 0.1298, 0.0889], ["H", "2i", 0.1868, 0.8142, 0.1921], ["H", "2i", 0.236, 0.5585, 0.6139], ["H", "2i", 0.235, 0.039, 0.8977], ["H", "2i", 0.2732, 0.2547, 0.5779], ["H", "2i", 0.3769, 0.8678, 0.3688], ["H", "2i", 0.4304, 0.4709, 0.0893], ["H", "2i", 0.4342, 0.9518, 0.6483], ["O", "2i", 0.2651, 0.1777, 0.6576], ["O", "2i", 0.3828, 0.7241, 0.6546], ["N", "2i", 0.2693, 0.4131, 0.5125], ["Cl", "2i", 0.317, 0.7432, 0.9643]], "relaxed_in": "r²SCAN+rVV10", "starting_structure": "a measured one from the Crystallography Open Database"}, "ground_state": {"method": "r²SCAN+rVV10", "program": "dft", "energy_above_hull_meV_per_atom": 250, "magnetic_order": "none"}, "notes_on_the_results": {"notes": ["Without the coupling, neither edge is a threefold level that lies clear of the other bands, so no split-off energy is given.", "The remaining notes are on the crystal's structure and ground state.", "Its volume ends 7% smaller than in the measured structure from which it began. The calculation leaves out thermal and zero-point expansion."]}, "run_times": {"this_property": ["r²SCAN single point, 2 runs (76 atoms): 9 s (18 k-points) and 45 s (54 k-points) on 16 vCPUs.", "r²SCAN single point with band energies, 2 runs (76 atoms, 18 k-points): 22 s (bands at 7 k-points) and 26 s (bands at 69 k-points) on 16 vCPUs.", "r²SCAN+SOC single point with band energies (76 atoms, 18 k-points, with a search for the band edges over many further k-points): 34 s on 16 vCPUs (AMD EPYC).", "Together these used 36 vCPU-minutes."]}}